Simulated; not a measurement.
{"formula": "Nb3GaC", "space_group": "Cmcm", "property": "surface energy and work function", "of": {"face": "(1 3 0)", "termination": "Ga, with Nb at 0.20 Å beneath it as cut"}, "method": {"name": "r²SCAN on a slab", "program": "dft", "known_error": "In our r²SCAN tests, work functions were 0.2 eV too low on average and up to 0.7 (37 faces of 16 crystals), and five elements' mean surface energies within 21% of measurement; compounds' are untested."}, "notes": ["The surface stress is rough: in our test on one face of a metal, it went from 0.8 to 1.9 N/m with the mesh and the thickness.", "The cut breaks 29.3 Nb–Nb (2.95 to 3.29 Å), 13.0 Nb–Ga (2.65 to 3.28 Å) and 6.5 Nb–C (2.21 Å) bonds per nm², for the two new faces together.", "The slab is bare and stoichiometric. A learned potential (PET-OMat) chose its cut and starting positions, from which r²SCAN relaxed it. A reconstruction may have been missed, and no other thickness was tried."], "values": {"surface_energy_J_per_m2": 2.18, "work_function_eV": 4.39, "tensile_surface_stress_averaged_over_directions_N_per_m": 2.2, "outer_atoms_move_out_from_slab_middle_A": {"Ga": 0.14}}, "structure": {"cell": {"a": 3.293, "b": 10.716, "c": 8.425}, "sites": [["Nb", "4c", 0, 0.0502, 0.25], ["Nb", "8f", 0, 0.3684, 0.0515], ["Ga", "4c", 0, 0.7444, 0.25], ["C", "4a", 0, 0, 0]], "relaxed_in": "r²SCAN", "starting_structure": "a calculated one from the Open Quantum Materials Database", "slab": {"atoms": 50, "thickness_A": 12.1, "surface_cell": {"a": 7.29, "b": 8.42, "gamma": 90.0}}}, "ground_state": {"method": "r²SCAN", "program": "dft", "energy_above_hull_meV_per_atom": 0, "magnetic_order": "none"}, "run_times": {"this_property": ["The learned potential PET-OMat, first guess at the structure, which DFT may not use (10 atoms): 9 s on 4 vCPUs (Intel Xeon).", "The learned potential PET-OMat, screening and relaxations of candidate slabs, 3 runs (at most 112 atoms): from 45 s (1 face) to 4.3 min (13 faces) on 16 vCPUs, summing to 6.0 min.", "r²SCAN relaxation in a fixed cell (50 atoms, 25 k-points, cell with vacuum, 6 steps): 77 s on 16 vCPUs (Intel Xeon).", "r²SCAN single point (50 atoms, 56 k-points, cell with vacuum): 46 s on 16 vCPUs (AMD EPYC).", "r²SCAN single point, 3 runs (10 atoms): from 53 s (1,360 k-points) to 2.0 min (1,547 k-points) on 4 vCPUs, summing to 4.0 min.", "r²SCAN relaxation in a fixed cell, 2 runs (cell with vacuum): 30 s (30 atoms, 55 k-points, 5 steps) and 57 s (20 atoms, 121 k-points, 6 steps) on 16 vCPUs (AMD EPYC).", "r²SCAN single point, 2 runs (cell with vacuum): 32 s (30 atoms, 119 k-points) and 52 s (20 atoms, 170 k-points) on 16 vCPUs (AMD EPYC).", "Together these used 3.2 vCPU-hours.", "These runs were for 3 cuts of its faces together."]}}